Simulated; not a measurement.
{"formula": "YSc4Ag5", "space_group": "P4/mmm", "property": "relaxed structure and formation energy", "method": {"name": "r²SCAN", "program": "dft", "known_error": "On alloys and other crystals with few anions or none in our tests, it missed measured formation enthalpies by 0.05 eV per atom and volumes by 1.5% on average. Its competing phases and elements may have used any of our builds. Put on one zero, their energies agreed within 0.13 meV per atom in nine of ten, but about one magnetic run in fifty ended in another state."}, "notes": ["A learned potential took the relaxation's first steps, and DFT finished it. No distortion of lower symmetry was looked for, except any that an order of spins or orbitals brings, so the crystal may be unstable against one.", "The hull is built from a list of measured and predicted phases of these elements, in the same method. Most of those were relaxed by a learned potential and then loosely by DFT, which in a few left the potential's cell as it was.", "In our tests the cohesive energies of 22 transition metals missed by 0.4 eV per atom on average, and a compound carries its elements' errors in proportion.", "The states at the Fermi level are averaged over about 0.1 eV.", "A label such as Sc1 counts that element's sites, in the structure's order.", "The formation energy is relative to hcp Y (ferromagnetic in r²SCAN, unlike the real metal; the moments lower that metal by about 40 meV per Y atom), hcp Sc (ferromagnetic in r²SCAN, unlike the real metal; the moments lower that metal by about 40 meV per Sc atom) and fcc Ag.", "Our list of phases has no other structure of this formula, so none was compared."], "values": {"formation_energy_eV_per_atom": -0.271, "energy_above_hull_meV_per_atom": 6, "cohesive_energy_eV_per_atom": 3.73, "band_gap_eV": 0.0, "states_at_fermi_level_per_eV_per_atom": 0.66, "unenhanced_sommerfeld_coefficient_mJ_per_K2_per_mol_of_atoms": 1.57, "density_g_per_cm3": 6.49, "volume_Å3_per_atom": 20.66, "magnetic_order": "none", "dimensions_of_bonding": 3, "is_polar": false, "nearest_neighbours_Å": {"Sc–Ag": 2.92, "Y–Ag": 3.15}, "neighbours": {"Y": "8 Ag at 3.15 Å, 4 Y at 3.45 Å and 2 Sc at 3.60 Å", "Sc1": "8 Ag (4 at 2.92 and 4 at 2.96 Å), 5 Sc (1 at 3.38 and 4 at 3.45 Å) and 1 Y at 3.60 Å", "Sc2": "8 Ag (4 at 2.97 and 4 at 2.98 Å) and 6 Sc (1 at 3.37, 1 at 3.38 and 4 at 3.45 Å)", "Ag1": "8 Sc at 2.97 Å and 6 Ag (2 at 3.39 and 4 at 3.45 Å)", "Ag2": "4 Sc at 2.92 Å, 4 Y at 3.15 Å and 5 Ag (1 at 3.29 and 4 at 3.45 Å)", "Ag3": "8 Sc (4 at 2.96 and 4 at 2.98 Å) and 6 Ag (1 at 3.29, 1 at 3.39 and 4 at 3.45 Å)"}, "lowest_mixture_of_other_formulas": [{"formula": "ScAg", "space_group": "Pm-3m", "share_of_atoms": 0.8, "formation_energy_eV_per_atom": -0.266, "structure_is_from": "the Materials Project"}, {"formula": "YAg", "space_group": "Pm-3m", "share_of_atoms": 0.2, "formation_energy_eV_per_atom": -0.323, "structure_is_from": "the Materials Project"}], "energy_above_that_mixture_meV_per_atom": 6}, "structure": {"cell": {"a": 3.453, "c": 17.326}, "sites": [["Y", "1a", 0, 0, 0], ["Sc", "2g", 0, 0, 0.2078], ["Sc", "2g", 0, 0, 0.4027], ["Ag", "1d", 0.5, 0.5, 0.5], ["Ag", "2h", 0.5, 0.5, 0.1149], ["Ag", "2h", 0.5, 0.5, 0.3045]], "relaxed_in": "r²SCAN", "before_relaxation": {"source": "a calculated one from the Alexandria database", "space_group": "P4/mmm", "cell": {"a": 3.453, "c": 17.614}, "sites": [["Y", "1a", 0, 0, 0], ["Sc", "2g", 0, 0, 0.2072], ["Sc", "2g", 0, 0, 0.4026], ["Ag", "1d", 0.5, 0.5, 0.5], ["Ag", "2h", 0.5, 0.5, 0.1136], ["Ag", "2h", 0.5, 0.5, 0.3047]]}}, "notes_on_the_results": {"notes": ["The relaxed crystal is itself among the listed phases, one from Alexandria.", "No lower state came from starting with parallel or opposed spins."]}, "run_times": {"relaxation_and_ground_state": ["The learned potential PET-MAD, first guess at the structure, which DFT may not use (10 atoms): 11 s on 4 vCPUs (Intel Xeon).", "r²SCAN single point, 11 runs: from 9 s (10 atoms, 144 k-points, light settings) to 41 s (20 atoms, 72 k-points, spin-polarised, light settings) on 4 vCPUs (AMD EPYC), summing to 4.2 min.", "r²SCAN relaxation (10 atoms, 256 k-points, 4 steps): 9 s on 16 vCPUs (AMD EPYC).", "r²SCAN single point with band energies (10 atoms, 256 k-points, bands at 126 k-points): 12 s on 16 vCPUs (AMD EPYC).", "Together these used 23 vCPU-minutes."]}}